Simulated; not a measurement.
{"formula": "AlMo4S8", "space_group": "F-43m", "property": "surface energy and band edges", "of": {"face": "(1 1 1)", "terminations": ["Mo, with 3 S at 0.98 Å beneath it as cut", "Al, with S at 0.56 Å beneath it as cut"]}, "method": {"name": "r²SCAN on a slab, with HSE06 for the band edges that are marked so", "program": "dft", "known_error": "Magnets with a gap are untested, and on ten faces of other crystals ionisation energies were on average 0.8 eV too low in r²SCAN and 0.4 eV off in HSE06, and up to 1.7 and 1.1 too low."}, "notes": ["The slab was started in the crystal's magnetic order, and no other was tried at the face.", "The band edges given are the crystal's own.", "The surface stress is rough: in our test on one face of a metal, it went from 0.8 to 1.9 N/m with the mesh and the thickness.", "The cut breaks 7.3 Mo–S (2.61 to 2.63 Å) and 2.4 Al–S (2.27 Å) bonds per nm², for the two new faces together.", "The slab's two sides differ, so its energy and stress are their means, and any pair of numbers is in the order of the terminations.", "The slab's atoms weren't shaken in DFT, so any distortion that orders the orbitals at the face may have been missed. In our tests with a U on six faces whose ions have a choice of orbitals, shaking lowered two surface energies, by 12 and 23%.", "The slab is bare and stoichiometric. A learned potential (PET-OMat) chose its cut and starting positions, from which r²SCAN relaxed it, with its middle held. A reconstruction may have been missed.", "The remaining notes are on the crystal's structure and ground state.", "r²SCAN can choose the wrong magnetic order, or give one to a crystal that really has none."], "caution": "Some of these results are doubtful; see the notes after them.", "values": {"mean_surface_energy_J_per_m2": 0.89, "ionisation_energy_eV": [3.59, 6.0], "electron_affinity_eV": [3.27, 5.68], "ionisation_energy_hse06_eV": [3.76, 6.5], "electron_affinity_hse06_eV": [2.76, 5.5], "work_function_eV": [3.41, 5.82], "mean_tensile_surface_stress_averaged_over_directions_N_per_m": 0.0, "outer_atoms_move_out_from_slab_middle_A": [{"Mo": -0.27}, {"Al": -0.96}]}, "structure": {"cell": {"a": 9.787}, "sites": [["Al", "4a", 0, 0, 0], ["Mo", "16e", 0.3984, 0.3984, 0.3984], ["S", "16e", 0.134, 0.134, 0.134], ["S", "16e", 0.6332, 0.6332, 0.6332]], "relaxed_in": "r²SCAN", "starting_structure": "a measured one from the Crystallography Open Database", "slab": {"atoms": 39, "thickness_A": 17.0, "surface_cell": {"a": 6.88, "b": 6.88, "gamma": 119.2}}}, "ground_state": {"method": "r²SCAN", "program": "dft", "energy_above_hull_meV_per_atom": 0, "magnetic_order": "ferromagnetic", "kind_of_order_is_decided_in_this_method": false}, "notes_on_the_results": {"notes": ["The slab has no gap. That may be because its faces have states of their own or charge passes between them, but also because its d or f electrons have filled other orbitals than in the crystal, so all its values are doubtful.", "HSE06 was run on a mesh that is coarse for a slab with no gap, so its band edges are less sure.", "The remaining notes are on the crystal's structure and ground state.", "The magnetic order is undecided, since the lowest states are too close to rank with confidence.", "A distortion to a lower symmetry strains the crystal by up to 1.2% and shifts atoms by up to 0.05 Å, which is averaged out in the structure that is given.", "In r²SCAN, a gap as narrow as this crystal's is often half the real one, or less."]}, "run_times": {"this_property": ["The learned potential PET-OMat, first guess at the structure, which DFT may not use (13 atoms): 10 s on 4 vCPUs (AMD EPYC).", "The learned potential PET-OMat, screening and relaxations of candidate slabs, 3 runs (at most 96 atoms): from 80 s (1 face) to 2.0 min (7 faces) on 16 vCPUs, summing to 4.9 min.", "r²SCAN single point, 14 runs (spin-polarised): from 17 s (26 atoms, 9 k-points, cell with vacuum) to 5.3 min (78 atoms, 15 k-points, cell with vacuum) on 16 vCPUs (AMD EPYC), summing to 27 min.", "r²SCAN single point, 3 runs (13 atoms, spin-polarised): from 49 s (150 k-points) to 1.7 min (180 k-points) on 4 vCPUs (AMD EPYC), summing to 3.8 min.", "r²SCAN single point, 2 runs (78 atoms, 64 k-points, spin-polarised, cell with vacuum): 4.4 to 6.0 min each on 32 vCPUs (AMD EPYC).", "r²SCAN relaxation in a fixed cell, 8 runs (spin-polarised, cell with vacuum): from 49 s (26 atoms, 16 k-points, 6 steps) to 8.2 min (78 atoms, 36 k-points, 7 steps) on 16 vCPUs (AMD EPYC), summing to 22 min.", "r²SCAN single point with band energies (65 atoms, 25 k-points, bands at 16 k-points, spin-polarised, cell with vacuum): 2.7 min on 16 vCPUs (AMD EPYC).", "r²SCAN single point with band energies, 2 runs (13 atoms, bands at 1 k-point, spin-polarised): 12 s (3×3×3 k-mesh) and 22 s (108 k-points) on 4 vCPUs (AMD EPYC).", "r²SCAN single point with band energies (78 atoms, 64 k-points, bands at 15 k-points, spin-polarised, cell with vacuum): 5.1 min on 32 vCPUs (AMD EPYC).", "HSE06 single point with band energies (13 atoms, 3×3×3 k-mesh, bands at 4 k-points, spin-polarised): 42 s on 16 vCPUs (AMD EPYC).", "PBEsol+U single point (13 atoms, 16 k-points, spin-polarised): 10 s on 4 vCPUs (AMD EPYC).", "HSE06 single point, 3 runs (spin-polarised): from 45 s (13 atoms, 3×3×3 k-mesh) to 79 min (26 atoms, 9 k-points, cell with vacuum) on 16 vCPUs, summing to 1.8 h.", "HSE06 single point, unfinished (52 atoms, 9 k-points, spin-polarised, cell with vacuum): 5.0 h on 16 vCPUs (AMD EPYC).", "Together these used 133 vCPU-hours.", "These runs were for 3 cuts of its faces together."]}}